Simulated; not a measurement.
{"formula": "ScPtAs", "space_group": "P-62m", "property": "Bader charges", "method": {"name": "r²SCAN, with Bader's analysis of the density", "program": "our DFT code", "known_error": "In our tests on over 100 crystals, our DFT code's and VASP's mean charges of an element differed by 0.01 e in the median, and by about 0.3 e at most, in perchlorates, where our DFT code's match a calculation with all the electrons."}, "notes": ["Sites are numbered by element in the order of the structure's list, and are given only where an element's atoms differ by 0.05 e or more.", "A Bader charge is not an oxidation state: in a salt it's usually smaller, and in an alloy it also counts how the atoms share the space.", "Our own script averages the atoms' charges, and gives any maximum of the density on a bond between two like atoms of a non-metal or metalloid to those atoms.", "Electrons between the atoms, as in an electride, count as an atom's unless the density has a maximum there.", "The values leave out spin–orbit coupling."], "caution": "The crystal's structure or ground state is in some doubt; see the notes after the results.", "structure": {"cell": {"a": 6.82, "c": 3.852}, "sites": [["Sc", "3f", 0.4021, 0, 0], ["Pt", "3g", 0.7257, 0, 0.5], ["As", "1a", 0, 0, 0], ["As", "2d", "1/3", "2/3", 0.5]], "relaxed_in": "r²SCAN", "starting_structure": "a calculated one from the Alexandria database"}, "values": {"mean_charges_e": {"Sc": 1.64, "Pt": -0.93, "As": -0.71}, "charges_of_unlike_sites_e": {"As1": -0.49, "As2": -0.82}, "mean_basin_volumes_Å3": {"Sc": 10.7, "Pt": 21.8, "As": 19.2}}, "ground_state": {"method": "r²SCAN", "program": "our DFT code", "energy_above_hull_meV_per_atom": 89, "magnetic_order": "none"}, "notes_on_the_results": {"notes": ["The remaining notes are on the crystal's structure and ground state.", "Another structure of this formula, one built by analogy with a form of ScPtSb, in space group F-43m, lies 73 meV per atom below the crystal.", "The ground state's bands, in r²SCAN, touch or overlap only slightly, and that functional can close a real gap."]}, "run_times": {"this_property": ["Our DFT code, r²SCAN single point with Bader charges (9 atoms, 832 k-points): 44 s on 4 vCPUs (Intel Xeon)."]}}